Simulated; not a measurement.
{"formula": "SrCaAl4O8", "space_group": "Imm2", "property": "large polarons", "method": {"name": "r²SCAN, by Fröhlich's model and Feynman's solution of it, from the band masses, the Born charges and the vibrations at Γ", "program": "dft", "known_error": "In our tests on six simple semiconductors and halides, the electrons' coupling lay within 20% of the value that follows from measurements in five (listed by Devreese, arXiv:cond-mat/0004497) and was half of it in CuCl (whose measured phonon we took from memory), and holes, edges of d or f bands and compounds of Pb, Bi or Po weren't tested."}, "notes": ["Masses are in electron masses, at the polar phonons' energy from each band edge, and α is the Fröhlich coupling. The model leaves out short-range forces, which can trap a carrier whatever its α.", "Here k is in the reciprocal vectors of the cell that is given.", "The remaining notes are on the crystal's structure and ground state.", "The gap in r²SCAN is typically 20 to 30% too narrow, by our tests."], "caution": "Some of these results are doubtful; see the notes after them.", "values": {"electron_frohlich_coupling": 2.95, "electron_polaron_binding_meV": 157, "electron_polaron_mass_m_e": 0.78, "hole_frohlich_coupling": 9.61, "hole_polaron_binding_meV": null, "hole_polaron_mass_m_e": null, "mean_longitudinal_polar_phonon_meV": 51}, "structure": {"cell": {"a": 7.99, "b": 8.928, "c": 4.985}, "sites": [["Sr", "2a", 0, 0, 0], ["Ca", "2b", 0, 0.5, 0.4485], ["Al", "8e", 0.2084, 0.3336, 0.9738], ["O", "4c", 0.1969, 0, 0.5865], ["O", "4d", 0, 0.3309, 0.0776], ["O", "8e", 0.2127, 0.3308, 0.6204]], "relaxed_in": "r²SCAN", "starting_structure": "a calculated one, made by putting other elements into a structure from the Materials Project or the Crystallography Open Database and relaxing it with the learned potential PET-OMat"}, "ground_state": {"method": "r²SCAN", "program": "dft", "energy_above_hull_meV_per_atom": 7, "magnetic_order": "none"}, "notes_on_the_results": {"notes": ["ε∞ is 2.84 and ε₀ is 10.9, and 1/ε∞ − 1/ε₀, as a mean over directions, is 0.260. The longitudinal polar modes that screen most lie between 16 and 117 meV. One mean stands for them only roughly.", "Electrons, at Γ: the conductivity mass is 0.42, and α uses ⟨√m⟩² = 0.42. Summed over the polar modes, α is 2.95, and with a mean phonon of 51 meV the length √(ħ/2mω) is 13.3 Å. The polaron is bound by 157 meV, and its mass is 0.78.", "Holes, at the zone-boundary point k = (0, 0.5, 0.5): the conductivity mass is 3.8, and α uses ⟨√m⟩² = 4.4. Summed over the polar modes, α is 9.61, and with a mean phonon of 51 meV the length √(ħ/2mω) is 4.1 Å. The polaron is bound by 645 meV, and its mass is 890. With the band's anisotropy, the coupling is taken to add to the polaron's mass as α = 11.59 would in a round band. By direction and band, the masses run from about 1.8 to 9.5 or more, so one mass stands for them only roughly. The polaron's binding and mass count as no value, since so strongly coupled a carrier may well trap itself and hop, which a large polaron's model doesn't describe."]}, "run_times": {"this_property": ["r²SCAN DFPT Γ-point phonons, permittivity and Born charges with their ground state (14 atoms, 72 k-points, further k-points of its own for the field's response): 14 s on 16 vCPUs (AMD EPYC).", "r²SCAN single point with band energies (14 atoms, 72 k-points, bands at 56 k-points): 13 s on 4 vCPUs (AMD EPYC).", "r²SCAN single point with band energies (14 atoms, 72 k-points, bands at 105 k-points): 7 s on 16 vCPUs (AMD EPYC).", "Together these used 6.5 vCPU-minutes."]}}